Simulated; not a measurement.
{"formula": "PtAuZn2", "space_group": "P4/mmm", "property": "plasma frequency and Fermi velocity", "method": {"name": "r²SCAN", "program": "The DFT code and BoltzTraP2 26.3.1", "known_error": "In our tests on 28 metals, its plasma frequencies missed the measured ones by 13% in the median and were mostly too high, most of all in the magnets Fe and FeSn, at 1.7 and 2.6 times the measured."}, "notes": ["BoltzTraP2 interpolated the bands from 315 irreducible k-points. The sums over the Fermi surface are at 300 K, without spin–orbit coupling. The plasma frequency is Drude's, unscreened. All electrons are taken to have one mean free path λ, which isn't calculated. Correlations that make electrons heavier are left out."], "caution": "The crystal's structure or ground state is in some doubt; see the notes after the results.", "structure": {"cell": {"a": 2.867, "c": 7.265}, "sites": [["Pt", "1a", 0, 0, 0], ["Au", "1b", 0, 0, 0.5], ["Zn", "2h", 0.5, 0.5, 0.2358]], "relaxed_in": "r²SCAN", "starting_structure": "a calculated one from the Alexandria database"}, "values": {"plasma_frequency_eV": 7.64, "rms_fermi_velocity_1e5_m_per_s": 10.5, "resistivity_times_mean_free_path_1e-16_ohm_m2": 10.2, "lowest_plasma_frequency_eV": 6.76, "highest_plasma_frequency_eV": 9.14, "resistivity_times_mean_free_path_along_best_axis_1e-16_ohm_m2": 8.16, "resistivity_times_mean_free_path_along_worst_axis_1e-16_ohm_m2": 11.7}, "ground_state": {"method": "r²SCAN", "program": "dft", "energy_above_hull_meV_per_atom": 15, "magnetic_order": "none"}, "notes_on_the_results": {"notes": ["The plasma frequency is 6.76 eV in the ab plane and 9.14 along c, with a root mean square of 7.64. On their own k-mesh, these sums have 0.30 states per eV and atom at the Fermi level.", "The resistivity times λ is 11.7 × 10⁻¹⁶ Ω m² in the ab plane and 8.16 along c, with a harmonic mean of 10.2.", "The remaining notes are on the crystal's structure and ground state.", "Learned potentials relaxed some other structures of this formula and put them higher, and DFT didn't calculate them, so one may still be lower."]}, "run_times": {"this_property": ["r²SCAN single point with band energies, 3 runs (4 atoms, 726 k-points): from 8 s (bands at 126 k-points) to 12 s (bands at 320 k-points) on 4 vCPUs (AMD EPYC), summing to 30 s.", "BoltzTraP2, band interpolation and Boltzmann transport, 2 runs (4 atoms, 5 bands): 8 s (126 irreducible k-points) and 9 s (315 irreducible k-points) on 4 vCPUs (AMD EPYC).", "Together these used 3.1 vCPU-minutes."]}}